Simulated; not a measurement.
{"formula": "MgWTe3O12", "space_group": "P2", "property": "Bader charges", "method": {"name": "r²SCAN, with Bader's analysis of the density", "program": "our DFT code", "known_error": "In our tests on over 100 crystals, our DFT code's and VASP's mean charges of an element differed by 0.01 e in the median, and by about 0.3 e at most, in perchlorates, where our DFT code's match a calculation with all the electrons."}, "notes": ["Sites are numbered by element in the order of the structure's list, and are given only where an element's atoms differ by 0.05 e or more.", "A Bader charge is not an oxidation state: in a salt it's usually smaller, and in an alloy it also counts how the atoms share the space.", "Our own script averages the atoms' charges, and gives any maximum of the density on a bond between two like atoms of a non-metal or metalloid to those atoms.", "The values leave out spin–orbit coupling.", "The remaining notes are on the crystal's structure and ground state.", "The gap in r²SCAN is typically 20 to 30% too narrow, by our tests."], "caution": "The crystal's structure or ground state is in some doubt; see the notes after the results.", "values": {"mean_charges_e": {"Mg": 1.77, "W": 3.15, "Te": 3.11, "O": -1.19}, "charges_of_unlike_sites_e": {"Te1": 3.43, "Te2": 3.37, "Te3": 2.52, "O1": -1.13, "O2": -1.29, "O3": -1.2, "O4": -1.15, "O5": -1.25, "O6": -1.1}, "mean_basin_volumes_Å3": {"Mg": 5.0, "W": 8.8, "Te": 10.7, "O": 15.3}}, "structure": {"cell": {"a": 5.155, "b": 8.634, "c": 5.193, "beta": 92.36}, "sites": [["Mg", "1a", 0, -0.0049, 0], ["W", "1c", 0.5, 0.6981, 0], ["Te", "1a", 0, 0.3967, 0], ["Te", "1b", 0, 0.2139, 0.5], ["Te", "1d", 0.5, 0.8968, 0.5], ["O", "2e", 0.1889, 0.3797, 0.6889], ["O", "2e", 0.1889, 0.0603, 0.6823], ["O", "2e", 0.2059, 0.2313, 0.1878], ["O", "2e", 0.2538, 0.5462, 0.1042], ["O", "2e", 0.2803, 0.8558, 0.1512], ["O", "2e", 0.3141, 0.731, 0.6826]], "relaxed_in": "r²SCAN", "starting_structure": "a calculated one from the Materials Project"}, "ground_state": {"method": "r²SCAN", "program": "our DFT code", "energy_above_hull_meV_per_atom": 123, "magnetic_order": "none"}, "notes_on_the_results": {"notes": ["The remaining notes are on the crystal's structure and ground state.", "Another structure of this formula, one from the Materials Project in space group P2 too but with its atoms arranged differently, lies 11 meV per atom below the crystal."]}, "run_times": {"this_property": ["Our DFT code, r²SCAN single point with Bader charges (17 atoms, 168 k-points): 19 s on 16 vCPUs (AMD EPYC)."]}}